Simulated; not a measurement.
{"formula": "Sc8Te", "space_group": "P-62m", "property": "optical response and colour of a metal", "method": {"name": "r²SCAN", "program": "dft", "known_error": "In our tests on 21 metals, its reflectance near 633 nm missed the measured one by 4 percentage points in the median, but by 19 to 28 in copper, TiN and AuAl₂, and in an earlier test by 38 in VN."}, "notes": ["The spectrum is that of independent particles, without local fields or spin–orbit coupling. The free electrons' damping isn't calculated, but taken as 0.1 eV. The transitions between bands are smeared by 0.1 eV, and their lifetimes, which would smooth peaks and dips, are left out.", "A reflectance is a flat surface's at normal incidence, and the colour is that of its mirror reflection in daylight. They and ε are means over polarisations. The film is free-standing and has that mean ε, and the sunlight is AM1.5G. The sphere is far smaller than the wavelength, and a value for a range is a mean over photon energy.", "The lowest plasmon is taken as the first energy at which ε₁ rises through zero with an ε₂ under 2, or under 5 if that zero is sharp. The strongest peak of energy loss can lie far higher. Over 8 eV ε₁ often grazes zero, so the plasmon can be many eV wide, and another zero could have counted. Its energy hasn't been tested against measurement."], "structure": {"cell": {"a": 8.477, "c": 3.535}, "sites": [["Sc", "2c", "1/3", "2/3", 0], ["Sc", "3f", 0.2801, 0, 0], ["Sc", "3g", 0.6141, 0, 0.5], ["Te", "1b", 0, 0, 0.5]], "relaxed_in": "r²SCAN", "starting_structure": "a guess, made by putting other elements into another crystal's structure, and relaxing or resizing it with learned potentials"}, "values": {"unscreened_plasma_energy_of_free_electrons_eV": 2.38, "least_unscreened_plasma_energy_over_polarisations_eV": 1.21, "polarisation_of_plasmon_and_onset": "along c", "lowest_plasmon_eV": 13.82, "interband_onset_eV": null, "reflectance_percent": {"450 nm": 49, "550 nm": 55, "633 nm": 56, "650 nm": 56}, "permittivity_at_633_nm": {"ε1": -0.43, "ε2": 22}, "interband_ε2": {"0.5 eV": 22, "0.75 eV": 17, "1 eV": 24, "1.25 eV": 25, "1.5 eV": 24, "2 eV": 21, "3 eV": 8.5, "5 eV": 5.4}, "plasmonic_quality_−ε1/ε2_at_633_nm": 0.02, "colour_CIELAB": {"L*": 79, "a*": -3, "b*": 5, "C*": 6}, "sunlight_absorbed_by_an_opaque_piece_percent": 47, "daylight_through_a_10_nm_film_percent": 24, "width_of_hyperbolic_range_eV": 0.03, "absorption_of_a_small_sphere_in_water_um2_per_um3": {"400 to 700 nm": 21, "700 to 1350 nm": 4.7}, "mean_interband_ε2_from_800_to_2500_nm": 21}, "ground_state": {"method": "r²SCAN", "program": "dft", "energy_above_hull_meV_per_atom": 12, "magnetic_order": "none"}, "notes_on_the_results": {"notes": ["The free electrons' plasma energy is 2.38 eV (1.2 across c and 3.7 along c). The plasmon is given for light polarised along c, where the crystal conducts best. That polarisation's ε₁ first rises through zero at 0.87 eV, but with an ε₂ of 10 that is too damped to count as a plasmon. The lowest zero that is sharp, or has little loss, is the plasmon at 13.82 eV.", "Up to 8 eV, the mean ε₂ of the transitions between bands has a local peak of 25 at 1.3 eV. For light polarised along c, the ε₂ of the transitions between bands is already over 1 at 0.3 eV, the lowest energy that is looked at, so no onset is given. A clear window, in which it stays under 1 just above the plasmon, is looked for only where the plasmon lies under 5 eV.", "At 633 nm, by axis, ε is 1.4 + 23i across c and −4.2 + 20i along c. Depending on the polarisation, it reflects 55% across c and 58% along c, a contrast of 3 points.", "The absorption of a small sphere of it in water has no strong, clear peak between 0.5 and 5 eV, but rises to 74 μm² per μm³ by 5 eV. The sphere's plasmon needs ε₁ near −3.5 and a small ε₂.", "From 3.52 eV to 5.83 eV, ε₁ is negative for one polarisation and positive for another, and that is the widest of several such stretches. But to count as hyperbolic it has to be larger in size than ε₂ in both, and no such range is 0.05 eV wide. Within that stretch it comes nearest at 3.90 eV, where ε is −1.5 + 7.9i across c and 1.3 + 6.8i along c."]}, "run_times": {"this_property": ["r²SCAN single point with independent-particle optics (9 atoms, 300 k-points, 102 empty bands): 18 min on 4 vCPUs (AMD EPYC)."]}}